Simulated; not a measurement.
{"formula": "SbSeI", "space_group": "Pnma", "property": "Mössbauer parameters", "of": {"nucleus": "121Sb"}, "method": {"name": "r²SCAN+rVV10", "program": "dft", "known_error": "In our tests its isomer shifts missed 16 measured ones by 0.5 mm/s on average, and its quadrupole couplings missed 83 measured ones of various elements, three of them Sb's, by 10% in the median."}, "notes": ["The parameters are for atoms at rest. Velocities are for the γ ray of 37.13 keV. The coupling is eQVzz, for the ground level's tabulated quadrupole moment Q of −543 mb (Stone, IAEA, INDC(NDS)-0833, 2021).", "The isomer shift is against InSb, from the density at the nucleus by a straight line that is fitted to the measured shifts of 16 sites. In our tests that line put InSb itself at +0.47 mm/s, and not at zero. How well it ranks similar crystals hasn't been tested.", "Spin–orbit coupling is left out, which can move the gradients at and beside Sb and I. In our tests it moved some heavy elements' by next to nothing, and Bi's in Bi₂Se₃ by over half.", "The remaining notes are on the crystal's structure and ground state.", "The gap in r²SCAN+rVV10 is typically 20 to 30% too narrow, by our tests.", "With spin–orbit coupling a gap in r²SCAN+rVV10 is usually too narrow, so it needn't be nearer the real one than the gap without."], "values": {"sites": {"Sb": {"isomer_shift_mm_per_s": -6.28, "quadrupole_coupling_mm_per_s": 7.92, "Vzz_1e21_V_per_m2": -18.1, "asymmetry": 0.09, "Vzz_axis": "at 14° to its shortest bond (to Se)"}}}, "structure": {"cell": {"a": 8.833, "b": 4.14, "c": 10.506}, "sites": [["Sb", "4c", 0.1151, 0.25, 0.1293], ["Se", "4c", 0.3355, 0.25, 0.4539], ["I", "4c", 0.0158, 0.25, 0.6744]], "relaxed_in": "r²SCAN+rVV10", "starting_structure": "a measured one from the Crystallography Open Database"}, "ground_state": {"method": "r²SCAN+rVV10", "program": "dft", "energy_above_hull_meV_per_atom": 0, "magnetic_order": "none"}, "notes_on_the_results": {"notes": ["By Löwdin's projections, Sb's valence shell holds 1.91 s and 2.49 p electrons, of which the p orbital along the axis of Vzz holds 0.91 electrons, and the two across it 0.79 each on average. These counts move charge from anions to cations, so they compare only between sites with like neighbours, and to about 0.03 electron. In our tests an imbalance of under 0.2 electron followed the gradient poorly. In a few test crystals an s electron was worth about −19 mm/s of shift, and a p electron +1."]}, "run_times": {"this_property": ["r²SCAN+rVV10 single point with electric field gradients (12 atoms, 108 k-points): 29 s on 4 vCPUs (AMD EPYC).", "r²SCAN+rVV10 single point (12 atoms, 108 k-points): 39 s on 4 vCPUs (AMD EPYC).", "Together these used 4.5 vCPU-minutes."]}}